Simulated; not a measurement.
{"formula": "HfZrCO", "space_group": "R3m", "property": "plasma frequency and Fermi velocity", "method": {"name": "r²SCAN", "program": "The DFT code and BoltzTraP2 26.3.1", "known_error": "In our tests on 28 metals, its plasma frequencies missed the measured ones by 13% in the median and were mostly too high, most of all in the magnets Fe and FeSn, at 1.7 and 2.6 times the measured."}, "notes": ["BoltzTraP2 interpolated the bands from 1030 irreducible k-points. The sums over the Fermi surface are at 300 K, without spin–orbit coupling. The plasma frequency is Drude's, unscreened. All electrons are taken to have one mean free path λ, which isn't calculated. Correlations that make electrons heavier are left out."], "structure": {"cell": {"a": 3.26, "c": 16.213}, "sites": [["Hf", "3a", 0, 0, 0], ["Zr", "3a", 0, 0, 0.4855], ["C", "3a", 0, 0, 0.7398], ["O", "3a", 0, 0, 0.2456]], "relaxed_in": "r²SCAN", "starting_structure": "a calculated one, made by putting other elements into a structure from the Materials Project or the Crystallography Open Database and relaxing it with the learned potential PET-OMat"}, "values": {"plasma_frequency_eV": 5.72, "rms_fermi_velocity_1e5_m_per_s": 7.91, "resistivity_times_mean_free_path_1e-16_ohm_m2": 12.9, "lowest_plasma_frequency_eV": 3.38, "highest_plasma_frequency_eV": 6.59, "resistivity_times_mean_free_path_along_best_axis_1e-16_ohm_m2": 9.95, "resistivity_times_mean_free_path_along_worst_axis_1e-16_ohm_m2": 32.0}, "ground_state": {"method": "r²SCAN", "program": "dft", "energy_above_hull_meV_per_atom": 80, "magnetic_order": "none"}, "notes_on_the_results": {"notes": ["The plasma frequency is 6.59 eV in the ab plane and 3.38 along c, with a root mean square of 5.72. On their own k-mesh, these sums have 0.25 states per eV and atom at the Fermi level.", "The resistivity times λ is 9.95 × 10⁻¹⁶ Ω m² in the ab plane and 32.0 along c, with a harmonic mean of 12.9."]}, "run_times": {"this_property": ["r²SCAN single point with band energies, 5 runs (4 atoms, 864 k-points): from 11 s (bands at 396 k-points) to 20 s (bands at 1,030 k-points) on 4 vCPUs (AMD EPYC), summing to 75 s.", "BoltzTraP2, band interpolation and Boltzmann transport, 3 runs (4 atoms, 3 bands): from 7 s (144 irreducible k-points) to 13 s (1,030 irreducible k-points) on 4 vCPUs (AMD EPYC), summing to 27 s.", "Together these used 6.8 vCPU-minutes."]}}